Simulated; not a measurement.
{"material": "amorphous Zn₆₆Hf₁₇Sn₁₇ oxide", "family": "amorphous oxide semiconductors", "design": {"base": "Zn", "second": "Sn", "second_percent": 17, "third": "Hf", "third_percent": 17, "fourth": null, "fourth_percent": 0}, "nominal_atomic_percent": {"Hf": 7.26, "O": 57.26, "Sn": 7.26, "Zn": 28.21}, "method": "One cell of this glass, which learned potentials quenched from the melt and DFT then relaxed. One cell's values scatter about the glass's. Springs kept the hot anions from pairing. So fast a quench leaves more disorder than a real glass has, and the composition may really crystallise or unmix. VASP then calculated the cells in r²SCAN+rVV10 at one k-point, without spin. A learned potential proposes how the ions follow a strain or a field, and directions in which it slides are pinned. That can leave one cell's modulus a fifth too high. The moduli are Voigt's averages, an upper bound. Neighbours are counted within 1.32 times the cation's usual distance to its three nearest anions, and their means are over the cations. The mean bond length averages each kind of bond's median. The formation energy is from the elements' crystals and molecules, with no correction. The electrons' responses are plain r²SCAN's. The spectrum is of independent electrons on a finer mesh, with the empty bands raised by HSE06's shift. Tauc's line is fitted where α is 30,000 to 200,000 per cm, and no gap is given where it ends well below the cells' lowest transitions. The index is at 633 nm, from ε∞ in a finite field, with that spectrum's dispersion.", "check_against_measurements": {"summary": "Against measurements on dense films and bulk glasses of oxides and oxynitrides, this method's mean error, and its root-mean-square error in a change, were: density 1% low and 5% (45 cases); Young's modulus 18% low and 21% (29 cases); index 1% high and 3% (34 cases); dielectric constant κ 3% low and 37% (76 cases); Tauc gap 13% low and 23% (31 cases, and 1 with no value). Over amorphous materials of all sorts, they were 1% high and 2% for 50 bond lengths, and 1% high and 13% for 53 coordination numbers. No formation energy or thermal conductivity was compared.", "properties": {"density": {"bar": "met", "least_change_taken_as_resolved": "12%"}, "Young's modulus": {"bar": "missed, with an error in a change of 21% (23% among films), against a bar of 11% and 64% for predicting no change", "least_change_taken_as_resolved": "26%"}, "refractive index": {"bar": "missed, with an error in a change of 4.1% among films, against a bar of 3.5% and 19% for predicting no change", "least_change_taken_as_resolved": "7%"}, "dielectric constant κ": {"bar": "missed, with an error in a change of 37% (45% among films), against a bar of 15% and 90% for predicting no change", "least_change_taken_as_resolved": "57%"}, "mean bond length": {"bar": "missed, with an error in a change of 2.7% among films, against a bar of 2% and 22% for predicting no change", "least_change_taken_as_resolved": "4%"}, "mean coordination number": {"bar": "missed, with an error in a change of 13% (15% among films), against a bar of 10% and 69% for predicting no change", "least_change_taken_as_resolved": "17%"}}}, "atoms_in_the_cell": {"Hf": 8, "O": 59, "Sn": 7, "Zn": 29}, "density_g_per_cm3": 6.852, "youngs_modulus_gpa": 135.604, "mean_coordination": 5.068, "mean_bond_length_angstrom": 2.038, "formation_energy_ev_per_atom": -2.104, "bulk_modulus_gpa": 129.078, "shear_modulus_gpa": 51.175, "failures": [], "structure_from_the_learned_potential": {"cubic_cell_side_angstrom": 10.762, "positions_angstrom": {"Hf": [[7.81, 0.282, 9.108], [5.416, 9.849, 1.93], [4.387, 0.431, 9.047], [1.771, 0.902, 1.746], [6.52, 4.322, 3.809], [9.796, 7.544, 5.674], [4.228, 1.667, 3.652], [4.016, 5.923, 8.621]], "O": [[3.744, 0.575, 1.962], [7.873, 1.104, 4.987], [6.514, 5.67, 2.247], [7.888, 3.27, 2.511], [6.026, 6.045, 4.799], [8.663, 4.632, 7.962], [6.148, 8.182, 0.84], [9.889, 10.743, 9.306], [1.458, 5.36, 9.885], [8.562, 1.721, 10.576], [4.522, 10.052, 10.66], [5.319, 4.8, 7.439], [4.171, 8.327, 2.837], [3.551, 5.391, 1.902], [0.226, 2.714, 8.978], [0.319, 7.753, 4.055], [1.207, 10.684, 0.119], [5.283, 0.067, 3.939], [6.07, 10.377, 8.165], [0.6, 0.469, 6.713], [7.659, 3.964, 5.475], [7.115, 3.918, 10.431], [5.334, 2.173, 7.509], [2.62, 6.936, 7.585], [9.08, 6.678, 1.355], [2.034, 2.859, 0.774], [4.059, 4.092, 9.919], [1.23, 10.132, 3.011], [6.897, 0.405, 1.613], [5.276, 2.925, 2.191], [5.494, 7.364, 8.341], [2.71, 1.598, 8.971], [5.819, 8.928, 5.778], [2.152, 1.865, 3.601], [8.415, 9.992, 7.28], [1.467, 7.586, 1.69], [8.061, 7.205, 6.782], [2.597, 4.111, 5.144], [10.487, 1.667, 2.124], [9.75, 4.288, 0.245], [0.033, 7.668, 9.773], [2.654, 9.441, 5.209], [8.404, 1.801, 7.765], [3.465, 9.93, 7.813], [7.845, 8.93, 9.491], [9.612, 9.464, 1.332], [6.046, 1.522, 9.936], [3.553, 1.355, 5.688], [9.366, 9.592, 4.928], [0.674, 4.654, 3.027], [8.894, 6.297, 4.283], [5.162, 3.188, 4.764], [2.926, 6.783, 4.606], [2.721, 4.258, 7.717], [3.976, 6.832, 10.421], [10.123, 2.553, 5.204], [0.051, 5.785, 6.407], [7.007, 8.883, 3.083], [0.211, 8.343, 7.159]], "Sn": [[6.841, 8.601, 7.52], [3.971, 3.25, 6.464], [2.052, 3.429, 9.495], [9.076, 3.301, 9.326], [2.2, 8.376, 3.49], [9.463, 0.575, 6.169], [6.865, 2.246, 0.949]], "Zn": [[4.809, 7.546, 4.697], [0.228, 3.5, 1.514], [8.084, 8.37, 0.779], [0.62, 8.86, 0.476], [7.965, 5.079, 1.073], [4.979, 6.745, 1.578], [0.736, 6.584, 8.258], [10.316, 6.28, 2.898], [6.98, 2.329, 6.373], [1.797, 0.472, 5.175], [5.113, 8.377, 9.966], [9.908, 0.465, 0.556], [2.366, 6.328, 0.591], [9.775, 8.916, 8.666], [5.748, 3.418, 9.051], [7.101, 10.094, 4.54], [9.072, 2.138, 3.547], [0.849, 0.771, 8.744], [7.356, 7.094, 3.478], [0.986, 3.207, 4.438], [2.089, 8.849, 7.051], [3.911, 3.716, 1.059], [4.365, 10.255, 6.023], [2.002, 5.76, 6.078], [10.082, 9.455, 3.168], [9.536, 4.241, 6.224], [2.574, 5.208, 3.475], [6.997, 5.524, 6.66], [10.332, 6.097, 10.7]]}}, "structure_relaxed_by_dft": {"cubic_cell_side_angstrom": 10.731, "positions_angstrom": {"Hf": [[7.774, 0.283, 9.092], [5.385, 9.826, 1.92], [4.376, 0.442, 9.014], [1.779, 0.91, 1.726], [6.509, 4.299, 3.794], [9.758, 7.528, 5.653], [4.22, 1.666, 3.654], [3.997, 5.904, 8.592]], "O": [[3.754, 0.601, 1.944], [7.85, 1.1, 4.972], [6.499, 5.646, 2.237], [7.882, 3.258, 2.505], [6.004, 6.019, 4.778], [8.64, 4.644, 7.944], [6.12, 8.167, 0.825], [9.844, 10.715, 9.28], [1.44, 5.347, 9.847], [8.537, 1.725, 10.547], [4.5, 10.036, 10.64], [5.29, 4.772, 7.404], [4.156, 8.315, 2.823], [3.549, 5.37, 1.893], [0.222, 2.703, 8.94], [0.314, 7.733, 4.045], [1.232, 10.662, 0.08], [5.261, 0.057, 3.939], [6.044, 10.351, 8.13], [0.601, 0.457, 6.716], [7.643, 3.939, 5.458], [7.087, 3.912, 10.402], [5.309, 2.146, 7.508], [2.608, 6.924, 7.563], [9.055, 6.668, 1.363], [2.025, 2.855, 0.767], [4.046, 4.079, 9.886], [1.231, 10.089, 2.952], [6.889, 0.395, 1.617], [5.275, 2.923, 2.214], [5.489, 7.316, 8.313], [2.708, 1.609, 8.927], [5.802, 8.891, 5.757], [2.144, 1.848, 3.591], [8.382, 9.972, 7.265], [1.453, 7.544, 1.684], [8.038, 7.18, 6.758], [2.594, 4.091, 5.123], [10.464, 1.657, 2.117], [9.72, 4.287, 0.237], [0.045, 7.656, 9.744], [2.634, 9.424, 5.188], [8.366, 1.802, 7.744], [3.446, 9.903, 7.796], [7.811, 8.907, 9.462], [9.591, 9.443, 1.321], [6.031, 1.509, 9.922], [3.54, 1.352, 5.683], [9.338, 9.572, 4.921], [0.677, 4.635, 3.024], [8.868, 6.244, 4.288], [5.156, 3.175, 4.772], [2.918, 6.764, 4.589], [2.701, 4.256, 7.691], [3.959, 6.812, 10.388], [10.1, 2.525, 5.202], [0.054, 5.765, 6.384], [6.996, 8.854, 3.06], [0.194, 8.316, 7.136]], "Sn": [[6.818, 8.573, 7.497], [3.954, 3.234, 6.459], [2.037, 3.425, 9.461], [9.05, 3.294, 9.292], [2.189, 8.349, 3.477], [9.434, 0.587, 6.175], [6.852, 2.241, 0.96]], "Zn": [[4.798, 7.521, 4.672], [0.218, 3.496, 1.51], [8.048, 8.367, 0.802], [0.634, 8.843, 0.482], [7.937, 5.084, 1.047], [4.976, 6.714, 1.554], [0.727, 6.553, 8.235], [10.29, 6.256, 2.895], [6.939, 2.31, 6.353], [1.787, 0.484, 5.182], [5.078, 8.362, 9.917], [9.88, 0.472, 0.552], [2.356, 6.299, 0.59], [9.735, 8.882, 8.644], [5.744, 3.41, 9.02], [7.097, 10.059, 4.526], [9.049, 2.102, 3.537], [0.866, 0.746, 8.743], [7.341, 7.069, 3.471], [0.98, 3.195, 4.431], [2.068, 8.832, 7.034], [3.914, 3.699, 1.055], [4.354, 10.213, 5.996], [1.997, 5.748, 6.05], [10.049, 9.434, 3.157], [9.501, 4.247, 6.183], [2.591, 5.176, 3.468], [6.98, 5.497, 6.654], [10.298, 6.098, 10.674]]}}, "run_times": ["melt and quench on the learned potential PET-MAD-S 1.6, 6 runs (96 to 103 atoms): 2,173 to 4,240 s each on 16 vCPUs (AMD EPYC, Intel Xeon).", "r²SCAN+rVV10 relaxation in VASP, 6 runs (96 to 103 atoms): 664 to 11,450 s each on 16 vCPUs (AMD EPYC, Intel Xeon).", "r²SCAN response to a field in VASP, 4 runs (96 to 98 atoms): 989 to 2,431 s each on 16 vCPUs (AMD EPYC, Intel Xeon).", "r²SCAN+rVV10 force constants in VASP, 4 runs (96 to 98 atoms): 1,504 to 2,264 s each on 16 vCPUs (AMD EPYC, Intel Xeon).", "r²SCAN+rVV10 elastic constants in VASP, 6 runs (96 to 103 atoms): 2,598 to 10,879 s each on 16 vCPUs (AMD EPYC, Intel Xeon).", "HSE06 levels in VASP, 4 runs (96 to 98 atoms): 245 to 385 s each on 16 vCPUs (AMD EPYC, Intel Xeon).", "r²SCAN optical spectrum in VASP, 4 runs (96 to 98 atoms): 1,182 to 2,114 s each on 16 vCPUs (AMD EPYC)."]}